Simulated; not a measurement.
{"material": "AgMg(110) on Ta-ended Ta₂N(0001) (ε-Fe₂N structure)", "family": "metal films on conducting carbides and nitrides", "design": {"metal": "AgMg(110)", "substrate": "Ta2N(0001):Ta"}, "interface": "AgMg(110) on Ta-ended Ta₂N(0001) (ε-Fe₂N structure)", "metal_structure": "caesium chloride", "model": "A clean film on a clean face, at 0 K. It is strained to a common cell with at least six of its atoms to a layer, and never to a smaller one or a multiple of that, even where the two lattices match, so it usually meets the face at many different sites. The work of adhesion is the work to part them, or twice the metal's surface energy if that is less. The contact angle follows from it by the Young–Dupré equation.", "method": "r²SCAN+rVV10 with PAW at 450 eV, in the DFT code. The learned potential PET-MAD searched for the face's reconstruction and the film's placing, and DFT relaxed the lowest that it found, with the ceramic's lower half held and the film's outer layers rigid. There is no dipole correction. Each material's crystal and surface energy, and an insulator's band edges, were calculated once beforehand, and aren't among this design's timed runs.", "check_against_measurements": {"summary": "The work of adhesion was compared with published wetting, mostly read at second hand (Samsonov 1980, Xiao 1996, Nicholas 1998, Frage 2002, and others). Nearly all is of liquid drops, whose works were divided by 0.78, the median ratio of the liquids' measured tensions to the calculated surface energies. Only six pairs on these crystals were scored, too few for a verdict. Changes between Ag, Cu, Co and Ni on TiN were 0.89 J/m² off, against 1.68 for predicting none. The one change of substrate was 2.7 J/m² off, against a single doubtful angle for Co on ZrN, so the least change is supported only for a change of metal. On TiN and TiC, Ag, Cu, Co and Sn came out 0.5 to 1.2 J/m² too high. Pairs that reacted in the laboratory or were disputed were left out, though some are allowed here, such as Co on TiC. The angle was not scored, and the height is unchecked. Those six are all on the rock salt structure. Two that were found later, Cu on Mo₂C and Ag on Ti₂SnC, were missed by 0.1 and 0.2 J/m². The second was calculated to wet fully, so its value is just twice silver's surface energy. The other structures are unchecked, as are films of Sb, Bi and compounds.", "properties": {"work of adhesion": {"bar": "missed, with an error in a change of 1.30 J/m² where at most 0.45 was allowed, on 4 independent changes where 8 were needed", "least_change_taken_as_resolved": "1.5 J/m²"}}}, "warnings": ["This face's ending names its highest atoms, or an ionic crystal's highest cation, which needn't make up its whole outer plane.", "The film is perfectly ordered, and none of its elements is let gather at a face. Its contact angle is only formal."], "work_of_adhesion_J_per_m2": 2.18, "work_to_part_J_per_m2": 3.07, "work_to_part_before_sides_relax_J_per_m2": 3.27, "work_to_part_by_PET_MAD_J_per_m2": 2.82, "given_back_as_sides_relax_J_per_m2": {"film": 0.14, "ceramic": 0.06}, "contact_angle_degrees": 0, "metal_surface_energy_J_per_m2": 1.09, "ceramic_surface_energy_mean_of_both_faces_J_per_m2": 3.24, "first_layer_above_highest_ceramic_atom_angstrom": 2.43, "first_layer_to_nearest_ceramic_atom": {"Ag–Ta": {"least_angstrom": 2.71, "mean_angstrom": 2.8, "film_atoms": 8, "film_atoms_near_the_least": 8, "near_means_within_angstrom": 0.35}, "Ag–N": {"least_angstrom": 3.84, "mean_angstrom": 4.12, "film_atoms": 8, "film_atoms_near_the_least": 5, "near_means_within_angstrom": 0.35}, "Mg–Ta": {"least_angstrom": 2.84, "mean_angstrom": 2.91, "film_atoms": 8, "film_atoms_near_the_least": 8, "near_means_within_angstrom": 0.35}, "Mg–N": {"least_angstrom": 3.8, "mean_angstrom": 4.15, "film_atoms": 8, "film_atoms_near_the_least": 5, "near_means_within_angstrom": 0.35}}, "in_the_top_angstrom_of_a_cell_of_the_bare_face": "3 Ta", "area_angstrom2": 120.7, "film_principal_strains": [0.0036, -0.0167], "angle_as_laid_between_film_shortest_in_plane_bond_and_face_shortest_repeat_degrees": 5.8, "k_mesh": [3, 2, 1], "crystals": ["Ta₂N is indexed in P-31m, with a = 5.279 Å, c = 4.921 Å, as DFT relaxed it. It started from the Materials Project's entry mp-1079438, which PET-MAD relaxed first.", "AgMg is indexed in Pm-3m, with a = 3.288 Å, as DFT relaxed it. It started from the Crystallography Open Database's entry 1509456, which PET-MAD relaxed first."], "structure_relaxed_by_PET_MAD": {"cell_angstrom": [[7.918, 4.572, 0.0], [-10.558, 9.143, 0.0], [0.0, 0.0, 28.848]], "elements": ["Ta", "Ta", "Ta", "Ta", "Ta", "Ta", "Ta", "Ta", "Ta", "Ta", "Ta", "Ta", "Ta", "Ta", "Ta", "N", "N", "N", "N", "N", "Ta", "Ta", "Ta", "Ta", "Ta", "Ta", "Ta", "Ta", "Ta", "Ta", "Ta", "Ta", "Ta", "Ta", "Ta", "N", "N", "N", "N", "N", "N", "N", "N", "N", "N", "Ta", "Ta", "Ta", "Ta", "Ta", "Ta", "Ta", "Ta", "Ta", "Ta", "Ta", "Ta", "Ta", "Ta", "Ta", "N", "N", "N", "N", "N", "Ta", "Ta", "Ta", "Ta", "Ta", "Ta", "Ta", "Ta", "Ta", "Ta", "Ta", "Ta", "Ta", "Ta", "Ta", "N", "N", "N", "N", "N", "N", "N", "N", "N", "N", "Mg", "Mg", "Mg", "Mg", "Mg", "Mg", "Mg", "Mg", "Ag", "Ag", "Ag", "Ag", "Ag", "Ag", "Ag", "Ag", "Mg", "Mg", "Mg", "Mg", "Mg", "Mg", "Mg", "Mg", "Ag", "Ag", "Ag", "Ag", "Ag", "Ag", "Ag", "Ag", "Mg", "Mg", "Mg", "Mg", "Mg", "Mg", "Mg", "Mg", "Ag", "Ag", "Ag", "Ag", "Ag", "Ag", "Ag", "Ag", "Mg", "Mg", "Mg", "Mg", "Mg", "Mg", "Mg", "Mg", "Ag", "Ag", "Ag", "Ag", "Ag", "Ag", "Ag", "Ag"], "positions_angstrom": [[-3.518, 6.168, 13.75], [-0.84, 1.631, 13.773], [1.8, 6.234, 13.779], [-0.919, 10.708, 13.798], [-6.151, 10.73, 13.778], [-0.795, 7.669, 13.893], [1.731, 2.97, 13.867], [4.504, 7.57, 13.851], [-6.215, 7.699, 13.851], [-3.667, 12.204, 13.84], [-3.388, 9.093, 13.736], [-0.779, 4.739, 13.72], [1.915, 9.309, 13.715], [-8.782, 9.063, 13.823], [4.396, 4.622, 13.832], [0.034, 9.172, 12.591], [2.628, 4.572, 12.62], [-2.608, 4.589, 12.588], [-5.268, 9.158, 12.576], [-10.579, 9.139, 12.606], [-4.424, 7.625, 11.364], [-1.764, 3.072, 11.356], [0.87, 7.632, 11.375], [-1.787, 12.208, 11.376], [3.508, 3.071, 11.377], [-1.758, 6.09, 11.322], [0.87, 1.513, 11.366], [3.52, 6.082, 11.356], [0.86, 10.653, 11.327], [-4.422, 10.656, 11.346], [-1.744, 9.141, 11.371], [0.912, 4.578, 11.377], [-4.373, 4.574, 11.371], [-7.037, 9.131, 11.361], [6.171, 4.569, 11.362], [-2.648, 7.632, 10.11], [0.006, 3.053, 10.114], [2.638, 7.623, 10.117], [-7.935, 7.628, 10.11], [5.27, 3.055, 10.112], [-5.274, 6.093, 10.107], [5.282, 6.101, 10.114], [0.014, 6.099, 10.108], [-2.639, 10.668, 10.116], [2.639, 1.529, 10.12], [-3.519, 6.095, 8.859], [-0.88, 1.523, 8.859], [1.76, 6.095, 8.859], [-0.88, 10.667, 8.859], [-6.158, 10.667, 8.859], [-0.879, 7.62, 8.859], [1.76, 3.049, 8.859], [-3.519, 3.049, 8.859], [-6.158, 7.62, 8.859], [-3.519, 12.192, 8.859], [-3.52, 9.143, 8.859], [-0.881, 4.572, 8.859], [1.759, 9.143, 8.859], [-8.799, 9.143, 8.859], [4.398, 4.572, 8.859], [0.0, 9.143, 7.675], [2.64, 4.571, 7.675], [-2.639, 4.571, 7.675], [-5.279, 9.143, 7.675], [-10.558, 9.143, 7.675], [-4.375, 7.578, 6.427], [-1.736, 3.007, 6.427], [0.904, 7.578, 6.427], [-1.736, 12.15, 6.427], [3.543, 3.007, 6.427], [-1.736, 6.136, 6.427], [0.903, 1.564, 6.427], [3.543, 6.136, 6.427], [-7.015, 6.136, 6.427], [-4.376, 10.707, 6.427], [-1.805, 9.143, 6.427], [0.834, 4.572, 6.427], [-4.445, 4.572, 6.427], [-7.084, 9.143, 6.427], [6.113, 4.572, 6.427], [-2.639, 7.62, 5.5], [0.001, 3.048, 5.5], [2.64, 7.62, 5.5], [-7.918, 7.62, 5.5], [-5.278, 12.191, 5.5], [-5.279, 6.095, 5.5], [5.279, 6.095, 5.5], [0.0, 6.095, 5.5], [-2.639, 10.667, 5.5], [-7.918, 10.667, 5.5], [8.602, 5.661, 16.344], [12.742, 7.668, 16.356], [6.835, 8.106, 16.3], [11.122, 10.785, 16.359], [5.624, 11.241, 16.33], [1.042, 8.651, 16.335], [3.44, 14.152, 16.321], [0.079, 11.742, 16.352], [10.033, 8.279, 16.476], [5.827, 5.565, 16.243], [8.241, 10.522, 16.219], [4.019, 8.875, 16.276], [6.248, 13.934, 16.264], [2.836, 11.383, 16.257], [5.302, 16.67, 16.366], [0.686, 14.422, 16.248], [10.672, 6.634, 18.703], [6.748, 4.341, 18.664], [9.042, 9.53, 18.733], [5.037, 7.202, 18.663], [7.323, 12.318, 18.703], [3.437, 10.093, 18.71], [5.739, 15.207, 18.716], [1.764, 12.906, 18.659], [7.836, 6.957, 18.714], [11.882, 9.204, 18.647], [6.257, 9.727, 18.636], [10.145, 12.129, 18.675], [4.549, 12.675, 18.577], [0.628, 10.286, 18.693], [2.908, 15.475, 18.742], [-1.002, 13.217, 18.617], [8.686, 5.487, 21.024], [12.646, 7.773, 21.024], [7.037, 8.344, 21.024], [10.996, 10.63, 21.024], [5.387, 11.202, 21.024], [1.428, 8.916, 21.024], [3.737, 14.059, 21.024], [-0.222, 11.773, 21.024], [9.841, 8.058, 21.024], [5.882, 5.773, 21.024], [8.191, 10.916, 21.024], [4.232, 8.63, 21.024], [6.542, 13.773, 21.024], [2.583, 11.487, 21.024], [4.892, 16.63, 21.024], [0.933, 14.344, 21.024], [10.666, 6.63, 23.348], [6.707, 4.344, 23.348], [9.016, 9.487, 23.348], [5.057, 7.201, 23.348], [7.367, 12.344, 23.348], [3.407, 10.059, 23.348], [5.717, 15.202, 23.348], [1.758, 12.916, 23.348], [7.862, 6.916, 23.348], [11.821, 9.201, 23.348], [6.212, 9.773, 23.348], [10.171, 12.059, 23.348], [4.562, 12.63, 23.348], [0.603, 10.344, 23.348], [2.912, 15.488, 23.348], [-1.047, 13.202, 23.348]]}, "structure_relaxed_by_DFT": {"cell_angstrom": [[7.918, 4.572, 0.0], [-10.558, 9.143, 0.0], [0.0, 0.0, 28.848]], "elements": ["Ta", "Ta", "Ta", "Ta", "Ta", "Ta", "Ta", "Ta", "Ta", "Ta", "Ta", "Ta", "Ta", "Ta", "Ta", "N", "N", "N", "N", "N", "Ta", "Ta", "Ta", "Ta", "Ta", "Ta", "Ta", "Ta", "Ta", "Ta", "Ta", "Ta", "Ta", "Ta", "Ta", "N", "N", "N", "N", "N", "N", "N", "N", "N", "N", "Ta", "Ta", "Ta", "Ta", "Ta", "Ta", "Ta", "Ta", "Ta", "Ta", "Ta", "Ta", "Ta", "Ta", "Ta", "N", "N", "N", "N", "N", "Ta", "Ta", "Ta", "Ta", "Ta", "Ta", "Ta", "Ta", "Ta", "Ta", "Ta", "Ta", "Ta", "Ta", "Ta", "N", "N", "N", "N", "N", "N", "N", "N", "N", "N", "Mg", "Mg", "Mg", "Mg", "Mg", "Mg", "Mg", "Mg", "Ag", "Ag", "Ag", "Ag", "Ag", "Ag", "Ag", "Ag", "Mg", "Mg", "Mg", "Mg", "Mg", "Mg", "Mg", "Mg", "Ag", "Ag", "Ag", "Ag", "Ag", "Ag", "Ag", "Ag", "Mg", "Mg", "Mg", "Mg", "Mg", "Mg", "Mg", "Mg", "Ag", "Ag", "Ag", "Ag", "Ag", "Ag", "Ag", "Ag", "Mg", "Mg", "Mg", "Mg", "Mg", "Mg", "Mg", "Mg", "Ag", "Ag", "Ag", "Ag", "Ag", "Ag", "Ag", "Ag"], "positions_angstrom": [[-3.497, 6.199, 13.736], [-0.872, 1.628, 13.74], [1.807, 6.286, 13.729], [-0.881, 10.736, 13.762], [-6.192, 10.74, 13.734], [-0.813, 7.639, 13.845], [1.687, 2.934, 13.8], [4.49, 7.541, 13.807], [-6.212, 7.654, 13.829], [-3.674, 12.121, 13.793], [-3.381, 9.084, 13.676], [-0.754, 4.735, 13.675], [1.933, 9.32, 13.65], [-8.774, 9.065, 13.786], [4.408, 4.62, 13.796], [0.035, 9.171, 12.589], [2.628, 4.579, 12.625], [-2.605, 4.591, 12.594], [-5.278, 9.149, 12.587], [-10.584, 9.125, 12.625], [-4.419, 7.611, 11.363], [-1.754, 3.054, 11.359], [0.879, 7.623, 11.369], [-1.781, 12.19, 11.377], [3.515, 3.054, 11.379], [-1.752, 6.099, 11.333], [0.878, 1.513, 11.363], [3.524, 6.093, 11.352], [0.871, 10.661, 11.327], [-4.411, 10.653, 11.347], [-1.747, 9.139, 11.368], [0.907, 4.569, 11.373], [-4.372, 4.567, 11.367], [-7.046, 9.132, 11.371], [6.164, 4.563, 11.375], [-2.644, 7.63, 10.115], [0.008, 3.045, 10.118], [2.642, 7.623, 10.116], [-7.932, 7.629, 10.115], [5.273, 3.049, 10.12], [-5.271, 6.088, 10.111], [5.286, 6.095, 10.118], [0.014, 6.096, 10.115], [-2.639, 10.663, 10.116], [2.64, 1.524, 10.121], [-3.519, 6.095, 8.859], [-0.88, 1.523, 8.859], [1.76, 6.095, 8.859], [-0.88, 10.667, 8.859], [-6.158, 10.667, 8.859], [-0.879, 7.62, 8.859], [1.76, 3.049, 8.859], [-3.519, 3.049, 8.859], [-6.158, 7.62, 8.859], [-3.519, 12.192, 8.859], [-3.52, 9.143, 8.859], [-0.881, 4.572, 8.859], [1.759, 9.143, 8.859], [-8.799, 9.143, 8.859], [4.398, 4.572, 8.859], [0.0, 9.143, 7.675], [2.64, 4.571, 7.675], [-2.639, 4.571, 7.675], [-5.279, 9.143, 7.675], [-10.558, 9.143, 7.675], [-4.375, 7.578, 6.427], [-1.736, 3.007, 6.427], [0.904, 7.578, 6.427], [-1.736, 12.15, 6.427], [3.543, 3.007, 6.427], [-1.736, 6.136, 6.427], [0.903, 1.564, 6.427], [3.543, 6.136, 6.427], [-7.015, 6.136, 6.427], [-4.376, 10.707, 6.427], [-1.805, 9.143, 6.427], [0.834, 4.572, 6.427], [-4.445, 4.572, 6.427], [-7.084, 9.143, 6.427], [6.113, 4.572, 6.427], [-2.639, 7.62, 5.5], [0.001, 3.048, 5.5], [2.64, 7.62, 5.5], [-7.918, 7.62, 5.5], [-5.278, 12.191, 5.5], [-5.279, 6.095, 5.5], [5.279, 6.095, 5.5], [0.0, 6.095, 5.5], [-2.639, 10.667, 5.5], [-7.918, 10.667, 5.5], [8.618, 5.684, 16.306], [12.774, 7.659, 16.328], [6.824, 8.128, 16.272], [11.142, 10.77, 16.316], [5.611, 11.246, 16.326], [1.057, 8.692, 16.278], [3.447, 14.123, 16.274], [0.038, 11.778, 16.335], [10.055, 8.272, 16.372], [5.857, 5.559, 16.231], [8.264, 10.543, 16.191], [3.988, 8.893, 16.184], [6.252, 13.947, 16.179], [2.793, 11.371, 16.253], [5.273, 16.7, 16.304], [0.713, 14.413, 16.228], [10.665, 6.641, 18.629], [6.731, 4.324, 18.607], [9.03, 9.498, 18.66], [5.02, 7.211, 18.593], [7.324, 12.324, 18.617], [3.433, 10.068, 18.668], [5.738, 15.2, 18.642], [1.753, 12.9, 18.598], [7.81, 6.93, 18.665], [11.863, 9.205, 18.602], [6.248, 9.732, 18.598], [10.126, 12.102, 18.603], [4.537, 12.664, 18.562], [0.63, 10.29, 18.629], [2.906, 15.453, 18.686], [-1.02, 13.221, 18.586], [8.687, 5.484, 20.947], [12.646, 7.77, 20.947], [7.037, 8.342, 20.947], [10.996, 10.627, 20.947], [5.388, 11.199, 20.947], [1.428, 8.913, 20.947], [3.738, 14.056, 20.947], [-0.221, 11.77, 20.947], [9.842, 8.056, 20.947], [5.883, 5.77, 20.947], [8.192, 10.913, 20.947], [4.233, 8.627, 20.947], [6.542, 13.77, 20.947], [2.583, 11.485, 20.947], [4.893, 16.628, 20.947], [0.934, 14.342, 20.947], [10.667, 6.627, 23.272], [6.707, 4.341, 23.272], [9.017, 9.484, 23.272], [5.058, 7.199, 23.272], [7.367, 12.342, 23.272], [3.408, 10.056, 23.272], [5.718, 15.199, 23.272], [1.758, 12.913, 23.272], [7.862, 6.913, 23.272], [11.821, 9.199, 23.272], [6.212, 9.77, 23.272], [10.172, 12.056, 23.272], [4.563, 12.628, 23.272], [0.604, 10.342, 23.272], [2.913, 15.485, 23.272], [-1.046, 13.199, 23.272]]}, "work_of_adhesion_is_capped": "The calculated work to part is larger than the metal's own work of cohesion, so the work of adhesion is the latter. The work to part is the interface's, and a margin of under about 0.1 J/m² doesn't settle which would break first.", "run_times": ["search of a film's placings with PET-MAD (154 atoms): 56 s on 16 vCPUs (AMD EPYC).", "r²SCAN+rVV10 relaxation of a slab, 5 runs (64 to 154 atoms): 41 to 621 s each on 16 vCPUs (AMD EPYC, Intel Xeon)."]}